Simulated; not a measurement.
{"formula": "Cd3TeS2", "space_group": "Fdd2", "property": "point defect", "of": {"defect": "S on Te's site"}, "method": {"name": "DD-RSH-CAM supercell at one k-point, with the atoms held where r²SCAN+rVV10 left them after a search in PBEsol, and corrected for its size", "program": "VASP 6.6.1, with our DFT code for the band gap and the permittivities, and pydefect 0.10.1 for the correction"}, "notes": ["Charges from +2 to −2 were calculated, in a supercell of 72 atoms whose images lie 12.1 Å apart. There, at one mean-value k-point, away from Γ, VASP relaxed 17 defect structures with PBEsol, and then, with r²SCAN+rVV10, the best at each charge that the defect held. A relaxation stops, often at its first step in the second functional, once it is predicted to gain under 4 meV more in the first or 8 meV in the second, and that gain is counted. One that runs out of steps may have up to 50 meV left. The size correction (after Kumagai and Oba) uses a static permittivity of 9.8 to 9.9 by axis.", "An electron that might trap itself beside it wasn't sought. Only the nearest neighbours are listed, so longer bonds may be left out.", "The remaining notes are on the crystal's structure and ground state.", "Without spin–orbit coupling, a narrow gap in r²SCAN+rVV10 of a compound of Sb, Te, Hg or Tl can be too wide as well as too narrow."], "structure": {"cell": {"a": 8.579, "b": 25.74, "c": 12.114}, "sites": [["Cd", "16b", 0.0005, 0.2406, 0], ["Cd", "16b", 0.0184, 0.4186, 0.5164], ["Cd", "16b", 0.0182, 0.0783, 0.511], ["Te", "16b", 0.0017, 0.3295, 0.1331], ["S", "8a", 0, 0, 0.1355], ["S", "8a", 0, 0, 0.6361], ["S", "16b", 0.0006, 0.164, 0.1334]], "relaxed_in": "r²SCAN+rVV10", "starting_structure": "a calculated one from the Alexandria database"}, "values": {"host_band_gap_eV": 2.1, "stable_charges": [0], "transition_levels": []}, "ground_state": {"method": "r²SCAN+rVV10", "program": "our DFT code", "energy_above_hull_meV_per_atom": 23, "magnetic_order": "none"}, "notes_on_the_results": {"notes": ["VASP then ran DD-RSH-CAM on one of the defect's structures and on the perfect cell, with the atoms held. Those are the states that were stable in r²SCAN or might become so, and the hybrid hasn't tested any other charge. The valence-band top is the perfect cell's highest level, moved by r²SCAN's step from its k-point to the true top, and the gap of 2.1 eV is DD-RSH-CAM's by our DFT code. These values leave out spin–orbit coupling, which narrows the ground state's gap by 0.10 eV. DD-RSH-CAM's share of exact exchange falls from 100% at short range to 16% at long range, which is the inverse of the crystal's electronic permittivity, and is half way between at 0.4 Å.", "The defect is neutral at every Fermi level, with no level found in the gap. No positive state was found to be stable in the gap. No negative state was found to be stable in the gap.", "Counting from the valence-band top, the study from r²SCAN+rVV10's energies, in HSE06's gap of 1.7 eV, has no level in the gap.", "At a charge of 0, it has 4 Cd at 2.57 Å, where Te had 4 Cd at 2.80 Å."], "on_the_method": {"known_error": "This sort of defect wasn't checked systematically, but donors' levels deeper than 0.1 eV were 0.4 eV from measured ones on average, and anion vacancies' 0.2 eV."}}, "run_times": {"this_property": ["Our DFT code, r²SCAN DFPT permittivity and Born charges with their ground state (24 atoms, 48 k-points, further k-points of its own for the field's response): 3.5 min on 16 vCPUs (AMD EPYC).", "Our DFT code, RPA@r²SCAN dielectric matrix at one q-point with its ground state (24 atoms, 2 k-points, 2,790 empty bands, 100 eV screening cutoff): 2.2 min on 16 vCPUs (AMD EPYC).", "Our DFT code, DD-RSH-CAM single point (24 atoms, 32 k-points): 7.9 min on 32 vCPUs (AMD EPYC).", "Our DFT code, r²SCAN single point (24 atoms, 15 k-points): 34 s on 4 vCPUs (AMD EPYC).", "Our DFT code, r²SCAN single point (24 atoms, 75 k-points): 25 s on 16 vCPUs (AMD EPYC).", "Our DFT code, r²SCAN single point with band energies (24 atoms, 15 k-points, bands at 33 k-points): 31 s on 16 vCPUs (AMD EPYC).", "Our DFT code, r²SCAN single point with band energies (24 atoms, 15 k-points, bands at 4 k-points): 37 s on 4 vCPUs (AMD EPYC).", "Our DFT code, HSE06 single point (24 atoms, 32 k-points): 5.4 min on 32 vCPUs (AMD EPYC).", "Our DFT code, r²SCAN single point with band energies (24 atoms, 32 k-points, bands at 4 k-points): 42 s on 4 vCPUs (AMD EPYC).", "Our DFT code, r²SCAN DFPT Γ-point phonons, permittivity and Born charges with their ground state (24 atoms, 48 k-points, further k-points of its own for the field's response): 7.0 min on 16 vCPUs (AMD EPYC).", "pydefect, finite-size charge corrections, 14 runs: 2 s each on 4 vCPUs (Intel Xeon), summing to 28 s.", "Its runs, timed or not, include those on the perfect crystal, and the semilocal search for the defect's structures."]}}